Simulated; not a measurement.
{"formula": "Ba3Au4Zn2", "space_group": "C2/m", "property": "relaxed structure and formation energy", "method": {"name": "r²SCAN", "program": "dft", "known_error": "On alloys and other crystals with few anions or none in our tests, it missed measured formation enthalpies by 0.05 eV per atom and volumes by 1.5% on average. Its competing phases and elements may have used any of our builds. Put on one zero, their energies agreed within 0.13 meV per atom in nine of ten, but about one magnetic run in fifty ended in another state."}, "notes": ["A learned potential took the relaxation's first steps, and DFT finished it. No distortion of lower symmetry was looked for, except any that an order of spins or orbitals brings, so the crystal may be unstable against one.", "The values with spin–orbit coupling rest on a further run, with no atom moved. All the others leave it out.", "The hull is built from a list of measured and predicted phases of these elements, in the same method. Most of those were relaxed by a learned potential and then loosely by DFT, which in a few left the potential's cell as it was.", "In our tests the cohesive energies of 22 transition metals missed by 0.4 eV per atom on average, and a compound carries its elements' errors in proportion.", "The states at the Fermi level are averaged over about 0.1 eV.", "A label such as Ba1 counts that element's sites, in the structure's order.", "The formation energy is relative to bcc Ba, fcc Au and hcp Zn.", "Our list of phases has no other structure of this formula, so none was compared."], "structure": {"cell": {"a": 12.097, "b": 4.646, "c": 9.305, "beta": 105.1}, "sites": [["Ba", "2a", 0, 0, 0], ["Ba", "4i", 0.3375, 0, 0.3277], ["Au", "4i", 0.0641, 0, 0.3854], ["Au", "4i", 0.2866, 0, 0.9322], ["Zn", "4i", 0.385, 0, 0.7135]], "relaxed_in": "r²SCAN", "before_relaxation": {"source": "a calculated one from the Alexandria database", "space_group": "C2/m", "cell": {"a": 12.203, "b": 4.71, "c": 9.397, "beta": 105.37}, "sites": [["Ba", "2a", 0, 0, 0], ["Ba", "4i", 0.338, 0, 0.328], ["Au", "4i", 0.0651, 0, 0.3878], ["Au", "4i", 0.2857, 0, 0.933], ["Zn", "4i", 0.3851, 0, 0.7145]]}}, "values": {"formation_energy_eV_per_atom": -0.676, "energy_above_hull_meV_per_atom": 0, "cohesive_energy_eV_per_atom": 3.2, "band_gap_eV": 0.0, "states_at_fermi_level_per_eV_per_atom": 0.68, "unenhanced_sommerfeld_coefficient_mJ_per_K2_per_mol_of_atoms": 1.61, "density_g_per_cm3": 8.75, "volume_Å3_per_atom": 28.05, "magnetic_order": "none", "formation_energy_with_spin_orbit_eV_per_atom": -0.674, "band_gap_with_spin_orbit_eV": 0.0, "states_at_fermi_level_with_spin_orbit_per_eV_per_atom": 0.66, "dimensions_of_bonding": 3, "is_polar": false, "nearest_neighbours_Å": {"Au–Zn": 2.61, "Ba–Au": 3.41}, "neighbours": {"Ba1": "8 Au (4 at 3.41, 2 at 3.47 and 2 at 3.68 Å) and 4 Zn at 3.54 Å", "Ba2": "8 Au at 3.41 to 3.57 Å and 4 Zn (2 at 3.48 and 2 at 3.50 Å)", "Au1": "2 Zn at 2.63 Å (124° apart), 1 Au at 2.95 Å and 6 Ba at 3.47 to 3.53 Å", "Au2": "1 Zn at 2.61 Å, 2 Au at 2.89 Å and 6 Ba (4 at 3.41, 1 at 3.57 and 1 at 3.68 Å)", "Zn": "3 Au (1 at 2.61 and 2 at 2.63 Å) and 6 Ba (2 at 3.48, 2 at 3.50 and 2 at 3.54 Å)"}, "lowest_mixture_of_other_formulas": [{"formula": "Ba2Au3Zn", "space_group": "Fmmm", "share_of_atoms": 0.778, "formation_energy_eV_per_atom": -0.712, "structure_is_from": "OQMD"}, {"formula": "BaAu", "space_group": "Pnma", "share_of_atoms": 0.111, "formation_energy_eV_per_atom": -0.789, "structure_is_from": "the Materials Project"}, {"formula": "BaZn5", "space_group": "Cmcm", "share_of_atoms": 0.111, "formation_energy_eV_per_atom": -0.26, "structure_is_from": "the Materials Project"}], "energy_above_that_mixture_meV_per_atom": -6}, "notes_on_the_results": {"notes": ["The relaxed crystal is itself among the listed phases, one from Alexandria.", "No lower state came from starting with parallel or opposed spins."]}, "run_times": {"relaxation_and_ground_state": ["The learned potential PET-MAD, first guess at the structure, which DFT may not use (9 atoms): 15 s on 4 vCPUs (Intel Xeon).", "r²SCAN single point, 2 runs (9 atoms): 14 s (144 k-points, light settings) and 22 s (50 k-points, spin-polarised) on 4 vCPUs (AMD EPYC).", "r²SCAN single point, 9 runs: from 9 s (9 atoms, 144 k-points, spin-polarised, light settings) to 25 s (18 atoms, 72 k-points, spin-polarised, light settings) on 16 vCPUs (AMD EPYC), summing to 2.1 min.", "r²SCAN relaxation (9 atoms, 180 k-points, 5 steps): 13 s on 16 vCPUs (AMD EPYC).", "r²SCAN single point with band energies (9 atoms, 200 k-points, bands at 252 k-points): 16 s on 16 vCPUs (AMD EPYC).", "r²SCAN single point with density of states (9 atoms, 100 k-points, 800-point k-mesh for the density of states): 12 s on 16 vCPUs (AMD EPYC).", "r²SCAN+SOC single point with density of states (9 atoms, 100 k-points, 800-point k-mesh for the density of states): 43 s on 16 vCPUs (AMD EPYC).", "Together these used 60 vCPU-minutes."]}}